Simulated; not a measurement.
{"title": "Selective deposition: MoO₂Cl₂ [dichlorodioxomolybdenum] on a layer of the inhibitor BuCCH [1-hexyne] on bare Mo(110)", "layer": {"each_molecule_binds_by": "BuCCH → C₆H₉* + ½ H₂", "molecules_in_the_full_cell": 9, "molecules_per_nm2": 5.9, "note": "The layer is taken as given here, whether or not it would form and last at a process's temperature."}, "notation": "A star marks what is bound to the surface, and an inhibitor's group is written as its formula in square brackets.", "series": [{"series": "Selective deposition: MoO₂Cl₂ [dichlorodioxomolybdenum] on a layer of BuCCH [1-hexyne] on each surface", "what_changes": "the surface"}, {"series": "Selective deposition: each precursor on a layer of BuCCH [1-hexyne] on bare Mo(110)", "what_changes": "the precursor"}, {"series": "Selective deposition: MoO₂Cl₂ [dichlorodioxomolybdenum] on a layer of each inhibitor on bare Mo(110)", "what_changes": "the inhibitor"}], "method": {"slab": "The slab was cut from the bulk crystal, with 4 atomic layers. The lowest 2 are held at the bulk's places. Its pattern was then repeated in a wider cell. Learned potentials proposed the layer's packing. For this record DFT relaxed all but the 44 held atoms of the slab's 223 (Mo₈₈C₅₄H₈₁), in a periodic cell of 12.96 by 13.34 Å at 117° (1.54 nm²) that is 30 Å high. Those atoms and that height are the full layer's.", "dft": "Plane-wave PAW DFT, with a cutoff of 540 eV (around which the plane waves fade out), a 2×2 mesh of k-points shifted from Γ by 0.5 and 0.5 of a step, Gaussian smearing of 0.2 eV and a dipole correction. Each gas is one molecule in a box, at the same cutoff. Structures were converged on r²SCAN+rVV10's own forces, to 0.05 eV/Å, or at worst 0.1, unless a doubt says otherwise, by our optimiser, in which a learned potential only chooses the next point. Each energy is then a single point with a search for lower electronic states, magnetic ones included. The values in optB88-vdW and rev-vdW-DF2 are such single points on r²SCAN+rVV10's structures, and not those methods' own minima or saddles.", "search": "The structures were proposed by the potential PET-MAD (PET-MAD-S 1.6, learned from r²SCAN without spin), with D3(BJ) added. For binding, the whole precursor was dropped on the layer from up to 24 starts, and the lowest were briefly annealed with the layer. A reaction's own start counts as bound too, unless the potential's way in to it has a hump that would hinder it. A lower start behind such a hump is noted, or listed as a reaction if it binds by over 1.8 eV. Each search's energies count from the lowest, in DFT, of a few forms of the layer alone, among them any lower one that it had itself made. These reactions were searched, unless a note says otherwise: the sort that is fastest on the clean face and up to two others, at the roomiest places that the layer leaves, and the likeliest of a few sorts of attack on the inhibitor. For each, the precursor was lowered into the layer from up to 24 starts, held with its bonds half made, and annealed. The lowest structures were climbed to saddles, or scanned along those bonds. Where the top was low, the precursor was also drawn back out by stages, to look for a higher point on its way in. DFT then converged the best path's top and its products, but didn't follow the path between them. A saddle has a negative curvature in DFT along the reacting bonds, and may have soft unstable motions besides. Where none was reached, the top is a structure that springs held, without the springs' energy, which can lie above or below the true saddle. Where the way in has a top too, the values are for the one whose free energy at 500 K is estimated to be higher, and each rate takes whichever is higher by its own method and temperature. A second learned potential also annealed some of the best structures, and its structure is used where DFT found that clearly lower. A lower pose or path, or another reaction altogether, may exist.", "states": "All of these are r²SCAN+rVV10's, unless a key names another method. An atom's number is its place in the cell, and a bonded neighbour is any atom within about 1.3 times the sum of the covalent radii, which at a saddle can be a mere contact. Energies count from the surface before the step, with any arriving gas far away. Atoms' moments are Hirshfeld's. The dipole is the whole cell's, and is positive where its positive end is on top. The room above a site is the mean distance to the inhibitors' nearest heavy atom from points 1.5, 3 and 4.5 Å above it, each counted up to 6 Å. Positions are those of the precursor and the atoms that hold it, with the vacuum along +z.", "rates": "Rates are by transition-state theory, from each named method's energies on r²SCAN+rVV10's structures, with a value for each temperature. The spread is the range of the methods' logarithms. rev-vdW-DF2 and optB88-vdW are close kin, so their agreement shows little. Gases are ideal, with their translation, rigid rotation, symmetry number and spin. Vibrations from the clean face are r²SCAN+rVV10's harmonic ones for the same sort of state without the inhibitor, so they leave out any entropy that crowding takes. Estimated vibrations come from a rule of ours, which turns a gas's rigid motions into soft vibrations and is fitted to calculated ones, so their prefactors are only typical ones. On 919 calculated states, most of them outside that fit, it misses the free energy's thermal part by 12% on average (about 13-fold in a rate at 280 °C), and by far more with bulky ligands, so it's shifted to match a like calculated state where there is one. Every site is taken to cover 0.2 nm², to match the calculated one, to ignore its neighbours and to trap each molecule that strikes it while it's empty. Desorption follows from that by detailed balance. “At once” marks a constant over kT/h, about 10¹³ s⁻¹, where this theory fails and no spread is given. A reaction's rate is how fast an unreacted site is converted for good, if that were its only reaction. A product can fall back until its by-product leaves, or until a further step uses it up, which is assumed to take a second. Only the time that a site spends unreacted is counted, unless a reaction's note says otherwise, so a rate can exceed that step's. The rate includes the wait for a molecule, so it can't exceed the collisions, and methods that all reach that limit may still differ on the barrier. Tunnelling, other conformers and a weakly bound molecule's free gliding are left out, so the spread isn't the whole error. These are single steps on an ideal face, and not rates of growth. An unbonded top on the way in has a loose molecule's estimate, plus 0.14 eV at 500 K, which is the mean excess of six such tops' own vibrations on oxides."}, "known_errors": ["This method's transition states missed our check against measurements: r²SCAN+rVV10 put 18 of 19, mostly of small molecules on silicon and metals, lower against the gas than experiments do, and was off by 0.38 eV on average (76% of their mean size, or 3.7 decades in a rate at 250 °C), and rev-vdW-DF2 by 0.30 eV (59%). A second check judged r²SCAN+rVV10's mean errors by pass marks that we fixed beforehand. Its measurements are mostly of small molecules, and its desorptions mostly of weakly bound ones, near 200 K. The 55 free-energy barriers to desorption from metals were 22% off, mostly too high, which passes, but is no better than guessing one value for all (rev-vdW-DF2 was 30% off, mostly too low, and misses). Without Au and Ag r²SCAN+rVV10's error is 32%, which would miss. The 31 on bare oxides and graphite were 18% off, which passes (rev-vdW-DF2 was 29% off, and misses). The 20 prefactors of desorption were 1.5 decades off, mostly too high, which only just passes, but is no better than guessing one value for all. The 16 free-energy barriers to a first reaction on metals were 26% off, mostly too low, which misses (rev-vdW-DF2 was 26% off, mostly too low, and misses). The 14 free-energy barriers to a layer's decomposition on metals were 51% off, mostly too high, which misses, and is no better than guessing one value for all (rev-vdW-DF2 was 50% off, and misses). The worst was four times too high, in a perfect layer that left its fragments no free site, and 3 more layers gave no value. The 10 chances that a precursor reacts at a collision were 4.2 decades off, too high in 8, which misses, and is no better than guessing one value for all (rev-vdW-DF2 was 4.0 decades off, too high in 8, and misses). About half of those references are our estimates from the dose that saturates a face, whereas the calculation is for its best site. The 12 chances that H₂ or CH₄ reacts at a collision with a metal were 1.6 decades off, too high in 12, which passes (rev-vdW-DF2 was 1.0 decades off, too high in 10, and passes). The 43 full layers' densities were 27% off, which misses. On metals the outcome was right for 42 of 43 molecules that react on heating, and 18 of 27 that leave whole, which misses. Another 5 of its slowest cases hadn't ended. No rate was checked for a precursor of Mo, Ru or Hf, on a native oxide, or for any precursor on a layer.", "The layer is one packing in a small periodic cell, on an ideal slab, and a missing molecule repeats in every cell. A real layer has a range of gaps, and boundaries and dirt, and can spread aside to make room. A co-reactant can also change it, as by hydrolysing a silane's remaining ligands. So these numbers don't say whether a real film grows. No barrier in a layer has been checked against a measurement.", "Forty cases on layers were searched again, from another seed and with twice the effort. In r²SCAN+rVV10, 76 bound states moved by 0.06 eV on average (5% of the binding), and three were lower by 0.2 to 0.9 eV. 126 reactions' tops moved by 0.15 eV (13% of their mean distance from the gas's level): 12 were lower by 0.2 to 1.3 eV, and 14 higher by 0.2 to 1.0. So the fastest rate at 250 °C moved over a hundredfold on 17 of 75 faces. Both searches share their potentials and their rules for sites, and can miss the same path.", "Outside the rates, energies are electronic ones, extrapolated to no smearing, with no zero-point, thermal or entropy terms and no spin–orbit coupling. They hold for this slab and coverage, and the slab's size wasn't varied for this case.", "These are calculated steps on ideal slabs, and no forecast of whether or where a film grows, even where the methods agree. A rule that we built on such steps called 22 of 50 published cases of selective deposition rightly (44%), where always saying “no selectivity” gets 25."], "on_the_full_layer": {"the_layer_alone": {"room_above_the_roomiest_site_Å": 2.0, "work_function_eV": 3.48, "dipole_e_Å": 1.15}, "binding": {"value": {"quantity": "adsorption energy of the whole precursor, which is negative where it binds", "eV": {"r²SCAN+rVV10": -0.46, "optB88-vdW": -0.54, "rev-vdW-DF2": -0.39}, "agreement": "The slab's 3 methods with dispersion agree on the sign, and span 0.15 eV, or 33% of r²SCAN+rVV10's value."}, "held_by": "no bond or hydrogen bond, going by distances", "shortest_distances_Å": {"its Mo to an inhibitor's H": 3.16}, "height_of_its_Mo_above_the_undisturbed_layer's_highest_heavy_atom_Å": 2.5, "bader_charge_of_the_bound_molecule_e": -0.26}, "reactions": [{"sort": "scission of its Mo–Cl bond", "equation": "MoO₂Cl₂ → MoO₂Cl* + Cl*"}, {"sort": "scission of its Mo–O bond", "equation": "MoO₂Cl₂ → MoOCl₂* + O*"}], "not_searched": ["No attack on the inhibitor was searched, since none of the usual sorts suits it and this precursor."], "rates": {"celsius": [250, 400, 550], "gas_pressure_Pa": 10, "log10_collisions_with_a_site_per_second": [4.2, 4.2, 4.1], "the_whole_molecule": {"vibrations": "estimated", "entropy_of_adsorption_J_per_mol_K_at_400_C_and_1_bar": -163, "desorption": {"log10_rate_constant_per_second": {"r²SCAN+rVV10": ["at once", "at once", "at once"], "rev-vdW-DF2": ["at once", "at once", "at once"], "optB88-vdW": [12.6, "at once", "at once"]}}, "log10_share_of_sites_taken_if_it_did_not_react": {"r²SCAN+rVV10": [-9.1, -9.9, -10.4], "rev-vdW-DF2": [-9.9, -10.5, -10.8], "optB88-vdW": [-8.4, -9.3, -9.9], "spread": [1.5, 1.2, 0.9]}}, "reactions": [{"equation": "MoO₂Cl₂ → MoO₂Cl* + Cl*"}, {"equation": "MoO₂Cl₂ → MoOCl₂* + O*"}]}}, "on_the_layer_with_one_molecule_missing": {"the_layer_alone": {"room_above_the_roomiest_site_Å": 2.7, "work_function_eV": 3.55, "dipole_e_Å": 1.09}, "binding": {"value": {"quantity": "adsorption energy of the whole precursor, which is negative where it binds", "eV": {"r²SCAN+rVV10": -0.64, "optB88-vdW": -0.73, "rev-vdW-DF2": -0.5}, "agreement": "The slab's 3 methods with dispersion agree on the sign, and span 0.23 eV, or 36% of r²SCAN+rVV10's value."}, "held_by": "no bond or hydrogen bond, going by distances", "shortest_distances_Å": {"its Mo to an inhibitor's H": 3.01}, "height_of_its_Mo_above_the_undisturbed_layer's_highest_heavy_atom_Å": 0.8, "bader_charge_of_the_bound_molecule_e": -0.31, "notes_on_the_results": {"doubts": ["The whole precursor binds more strongly once it has entered between the inhibitors, which is listed as a reaction."]}}, "reactions": [{"sort": "scission of its Mo–Cl bond", "equation": "MoO₂Cl₂ → MoO₂Cl* + Cl*"}, {"sort": "scission of its Mo–O bond", "equation": "MoO₂Cl₂ → MoOCl₂* + O*, where the product has changes beyond this equation (1 more O parted from the Mo)"}, {"sort": "the whole precursor's entry between the inhibitors, to bind there", "equation": "MoO₂Cl₂ → MoO₂Cl₂*, between the inhibitors"}], "not_searched": ["No attack on the inhibitor was searched, since none of the usual sorts suits it and this precursor."], "rates": {"celsius": [250, 400, 550], "gas_pressure_Pa": 10, "log10_collisions_with_a_site_per_second": [4.2, 4.2, 4.1], "the_whole_molecule": {"vibrations": "estimated", "entropy_of_adsorption_J_per_mol_K_at_400_C_and_1_bar": -163, "desorption": {"log10_prefactor_per_second_at_400_C": 16.4, "arrhenius_activation_energy_eV_at_400_C": {"r²SCAN+rVV10": 0.5, "optB88-vdW": 0.58}, "log10_rate_constant_per_second": {"r²SCAN+rVV10": [11.6, 12.7, "at once"], "rev-vdW-DF2": [12.9, "at once", "at once"], "optB88-vdW": [10.8, 12.1, 12.9], "spread": [2.1, null, null]}}, "log10_share_of_sites_taken_if_it_did_not_react": {"r²SCAN+rVV10": [-7.4, -8.6, -9.3], "rev-vdW-DF2": [-8.7, -9.6, -10.1], "optB88-vdW": [-6.6, -7.9, -8.7], "spread": [2.1, 1.7, 1.4]}}, "reactions": [{"equation": "MoO₂Cl₂ → MoO₂Cl* + Cl*"}, {"equation": "MoO₂Cl₂ → MoOCl₂* + O*, where the product has changes beyond this equation (1 more O parted from the Mo)"}, {"equation": "MoO₂Cl₂ → MoO₂Cl₂*, between the inhibitors"}]}}, "run_times": ["annealing of the layer with the learned potential PET-MAD and D3(BJ), 2 runs (208 to 223 atoms): 411 to 679 s each on 16 vCPUs (AMD EPYC, Intel Xeon).", "search for the precursor's poses on the layer with the learned potential PET-MAD and D3(BJ), 2 runs (213 to 228 atoms): 772 to 1,164 s each on 16 vCPUs (AMD EPYC, Intel Xeon).", "search for the precursor's reaction in the layer with the learned potential PET-MAD and D3(BJ), 4 runs (213 to 228 atoms): 4,930 to 5,627 s each on 16 vCPUs (AMD EPYC, Intel Xeon).", "r²SCAN+rVV10 relaxation of a molecule in the DFT code, with the learned potential PET-MAD choosing the steps (5 atoms): 22 s on 8 vCPUs (AMD EPYC).", "r²SCAN+rVV10 single point of a molecule in the DFT code, with a search for lower electronic states (5 atoms): 33 s on 8 vCPUs (AMD EPYC).", "r²SCAN+rVV10 relaxation, with the learned potential PET-MAD choosing the steps, 12 runs (208 to 228 atoms): 105 to 802 s each on 16 vCPUs (AMD EPYC, Intel Xeon).", "anneals by molecular dynamics, and relaxations with a learned potential, and not DFT, 5 runs (213 to 228 atoms): 105 to 165 s each on one shared H100.", "r²SCAN+rVV10 single point, with a search for lower electronic states, 16 runs (208 to 228 atoms): 1,321 to 5,782 s each on 16 vCPUs (AMD EPYC, Intel Xeon).", "r²SCAN+rVV10 held relaxation, with the learned potential PET-MAD choosing the steps, 8 runs (213 to 228 atoms): 306 to 1,538 s each on 16 vCPUs (AMD EPYC, Intel Xeon).", "r²SCAN+rVV10 held relaxation, with the learned potential PET-MAD choosing the steps (228 atoms): 1,901 s on 32 vCPUs (Intel Xeon).", "r²SCAN+rVV10 single point, with a search for lower electronic states, 2 runs (213 to 228 atoms): 454 to 534 s each on 32 vCPUs (AMD EPYC).", "rev-vdW-DF2 single point, with a search for lower electronic states, 11 runs (208 to 228 atoms): 945 to 2,378 s each on 16 vCPUs (AMD EPYC, Intel Xeon).", "optB88-vdW single point, with a search for lower electronic states, 11 runs (208 to 228 atoms): 753 to 2,374 s each on 16 vCPUs (AMD EPYC, Intel Xeon).", "rev-vdW-DF2 single point of a molecule in the DFT code, with a search for lower electronic states (5 atoms): 16 s on 8 vCPUs (AMD EPYC).", "optB88-vdW single point of a molecule in the DFT code, with a search for lower electronic states (5 atoms): 15 s on 8 vCPUs (AMD EPYC).", "rev-vdW-DF2 single point, with a search for lower electronic states, 5 runs (213 to 228 atoms): 273 to 537 s each on 32 vCPUs (AMD EPYC, Intel Xeon).", "optB88-vdW single point, with a search for lower electronic states, 5 runs (213 to 228 atoms): 255 to 706 s each on 32 vCPUs (AMD EPYC, Intel Xeon).", "r²SCAN+rVV10 relaxation, with the learned potential PET-MAD choosing the steps (213 atoms): 1,394 s on 32 vCPUs (Intel Xeon)."]}